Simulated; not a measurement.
{"formula": "WSb3(PO4)6", "space_group": "R3", "property": "a calculation that gave no result", "of": {"calculation": "a fit to the energies of spin orders", "settings": {"transition": "Curie"}}, "method": {"name": "a fit to the energies of spin orders, for the crystal as relaxed in r²SCAN+U (U = 3 eV on W)", "program": "The DFT code for the ground state"}, "notes": ["The remaining notes are on the crystal's structure and ground state.", "r²SCAN+U can choose the wrong magnetic order, or give one to a crystal that really has none."], "caution": "The crystal's structure or ground state is in some doubt; see the notes after the results.", "structure": {"cell": {"a": 8.547, "c": 22.842}, "sites": [["W", "3a", 0, 0, 0.0037], ["Sb", "3a", 0, 0, 0.2113], ["Sb", "3a", 0, 0, 0.497], ["Sb", "3a", 0, 0, 0.7106], ["P", "9b", 0.013, 0.2836, 0.1068], ["P", "9b", 0.0391, 0.6699, 0.2692], ["O", "9b", 0.0506, 0.2092, 0.1634], ["O", "9b", 0.1017, 0.2537, 0.7672], ["O", "9b", 0.0675, 0.203, 0.0539], ["O", "9b", 0.0488, 0.8076, 0.5455], ["O", "9b", 0.1828, 0.7504, 0.3155], ["O", "9b", 0.1717, 0.7125, 0.9263], ["O", "9b", 0.1789, 0.7174, 0.6255], ["O", "9b", 0.1458, 0.4864, 0.1062]], "relaxed_in": "r²SCAN+U (U = 3 eV on W)", "starting_structure": "a calculated one from the Materials Project"}, "ground_state": {"method": "r²SCAN+U", "program": "dft", "energy_above_hull_meV_per_atom": 45, "magnetic_order": "ferromagnetic", "kind_of_order_is_decided_in_this_method": false}, "notes_on_the_results": {"notes": ["The calculation in r²SCAN+U (U = 3 eV on W) gave no ordering temperature. The couplings were to be fitted to the energies of collinear orders. 12 runs were made, in cells of up to 68 atoms, of which 7 are left out, for moments that changed their sizes or directions. The k-meshes have 24 to 50 points. That leaves too few to fix the couplings, so there are no values. Spins that turn over or change size with their order don't follow a Heisenberg model.", "The remaining notes are on the crystal's structure and ground state.", "The crystal's relaxation moved far from the starting structure.", "Started from a learned potential's guess instead, DFT relaxes the crystal into another form, with space group P1 and 13.77 Å³ per atom, which is 23 meV per atom lower, and which the energy above the hull doesn't count.", "The magnetic order is undecided, since the lowest states are too close to rank with confidence. The spins lie 8.5 Å or more apart and hardly couple, so they would be paramagnetic at all but the lowest temperatures.", "The gap depends on the order: in r²SCAN+U and on the same k-points, another state, with opposed spins and no net moment, has a gap that is 0.07 eV wider.", "Where a spin is spread over several atoms, as here, the gap in r²SCAN+U was mostly from a tenth to nearly all of HSE06's in our tests."]}, "run_times": {"this_calculation": ["r²SCAN+U single point, 12 runs (spin-polarised): from 13 s (34 atoms, 50 k-points) to 71 s (68 atoms, 24 k-points) on 16 vCPUs (AMD EPYC), summing to 8.5 min."]}}